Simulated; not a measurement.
{"formula": "YAl3O6", "space_group": "C2/c", "property": "Seebeck coefficient against doping and temperature", "of": {"carriers": "holes"}, "method": {"name": "Boltzmann equation at a constant relaxation time, on r²SCAN's bands with spin–orbit coupling", "program": "The DFT code and BoltzTraP2 26.3.1", "known_error": "In our only tests with gaps over 1 eV in r²SCAN, on three oxides and TiCoSb, whose gaps reach 2.2 eV, it fell short of all 14 measured coefficients, typically by a third."}, "notes": ["BoltzTraP2 interpolated the bands from 175 k-points that symmetry leaves distinct, and misses further points near the edges by about 1 meV.", "Each mass is that of one parabolic band with as many holes and the same conductivity or Seebeck coefficient.", "The values without an axis are for grains of all orientations side by side. In so low a symmetry the axes are the conductivity's principal ones, which are found anew at each doping and temperature.", "While one sign of carrier conducts, the coefficient depends on how the relaxation time changes with energy, and not on its length. The second set of values has scattering in proportion to the density of states, which in doped crystals missed measurements by more, nearly always falling short, and sometimes had the wrong sign.", "Doping only moves the Fermi level in the static crystal's bands, which is crude at 10²¹ per cm³. Phonon drag and polarons are left out, and whether the crystal can be so doped or so heated isn't calculated.", "The remaining notes are on the crystal's structure and ground state.", "The gap in r²SCAN is typically 20 to 30% too narrow, by our tests."], "caution": "Some of these results are doubtful; see the notes after them.", "structure": {"cell": {"a": 9.83, "b": 8.524, "c": 5.253, "beta": 104.29}, "sites": [["Y", "4e", 0, 0.1819, 0.25], ["Al", "4e", 0, 0.5869, 0.25], ["Al", "8f", 0.2141, 0.1011, 0.7844], ["O", "8f", 0.1015, 0.4113, 0.1199], ["O", "8f", 0.1255, 0.2711, 0.6566], ["O", "8f", 0.1399, -0.0329, 0.5326]], "relaxed_in": "r²SCAN", "starting_structure": "a calculated one from the Alexandria database"}, "values": {"net_doping_per_cm3": [1e+18, 1e+19, 1e+20, 1e+21], "seebeck_coefficient_microvolt_per_K": {"300 K": [670, 472, 275, 97], "600 K": [741, 543, 345, 152], "900 K": [780, 582, 384, 188]}, "seebeck_coefficient_with_scattering_by_density_of_states_microvolt_per_K": {"300 K": [630, 432, 237, 61], "600 K": [696, 498, 300, 105], "900 K": [736, 537, 339, 142]}, "seebeck_coefficient_by_axis_microvolt_per_K": {"best conducting": {"300 K": [667, 469, 273, 98], "600 K": [743, 544, 347, 156], "900 K": [782, 584, 385, 190]}, "second": {"300 K": [678, 479, 282, 96], "600 K": [736, 537, 339, 141], "900 K": [771, 572, 374, 176]}, "third": {"300 K": [672, 474, 276, 95], "600 K": [742, 543, 346, 154], "900 K": [785, 587, 389, 195]}}, "conductivity_over_relaxation_time_1e18_per_ohm_m_s": {"300 K": [0.0091, 0.091, 0.91, 8.9], "600 K": [0.008, 0.08, 0.79, 7.2], "900 K": [0.0062, 0.062, 0.62, 5.6]}, "conductivity_over_relaxation_time_by_axis_1e18_per_ohm_m_s": {"best conducting": {"300 K": [0.018, 0.18, 1.8, 17], "600 K": [0.015, 0.15, 1.5, 14], "900 K": [0.012, 0.12, 1.2, 11]}, "second": {"300 K": [0.0055, 0.055, 0.56, 5.8], "600 K": [0.0049, 0.049, 0.49, 4.4], "900 K": [0.0037, 0.037, 0.37, 3.2]}, "third": {"300 K": [0.0041, 0.041, 0.41, 4.0], "600 K": [0.0036, 0.036, 0.36, 3.2], "900 K": [0.0028, 0.028, 0.28, 2.6]}}, "fermi_level_below_the_valence_band_top_eV": {"300 K": [-0.14, -0.08, -0.02, 0.08], "600 K": [-0.33, -0.21, -0.09, 0.05], "900 K": [-0.55, -0.37, -0.19, 0.0]}, "conductivity_mass_in_electron_masses": {"300 K": [3.1, 3.1, 3.1, 3.2], "600 K": [3.5, 3.5, 3.6, 3.9], "900 K": [4.5, 4.5, 4.6, 5.1]}, "seebeck_mass_in_electron_masses": {"300 K": [3.9, 3.9, 3.9, 3.5], "600 K": [3.4, 3.4, 3.4, 3.1], "900 K": [3.1, 3.1, 3.1, 2.9]}, "highest_power_factor_over_relaxation_time_1e10_W_per_m_K2_s": {"300 K": 9.7, "600 K": 17, "900 K": 20}, "doping_at_that_power_factor_per_cm3": {"300 K": 5e+20, "600 K": 7e+20, "900 K": 1e+21}, "seebeck_coefficient_at_that_power_factor_microvolt_per_K": {"300 K": 151, "600 K": 177, "900 K": 188}, "gap_of_these_bands_eV": 5.25}, "ground_state": {"method": "r²SCAN", "program": "dft", "energy_above_hull_meV_per_atom": 42, "magnetic_order": "none"}, "notes_on_the_results": {"notes": ["The bands have a gap of 5.25 eV, against a gap of 5.25 eV without spin–orbit coupling.", "Within 0.3 eV of their top, the valence bands have maxima at the zone-boundary point k = (1, 0, 0) (one valley). Here k is in the reciprocal axes of the conventional cell. Valleys with a barrier of under 15 meV between them count as one.", "The highest power factor is sought among the dopings of 10¹⁷ to 10²¹ per cm³ that give the coefficient the carriers' own sign, and leave the Fermi level within 0.5 eV of the gap. At 900 K it is still rising at one of those limits.", "The remaining notes are on the crystal's structure and ground state.", "The crystal's relaxation moved far from the starting structure."]}, "run_times": {"this_property": ["r²SCAN+SOC single point with band energies, 3 runs (20 atoms, 48 k-points): from 13 s (bands at 55 k-points) to 27 s (bands at 131 k-points) on 16 vCPUs (AMD EPYC), summing to 54 s.", "BoltzTraP2, band interpolation and Boltzmann transport (20 atoms, 11 bands, 175 irreducible k-points): 7 s on 4 vCPUs (AMD EPYC).", "BoltzTraP2, band interpolation and search for valleys (20 atoms, 11 bands, 175 irreducible k-points): 3 s on 4 vCPUs (AMD EPYC).", "Together these used 15 vCPU-minutes."]}}